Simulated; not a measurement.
{"formula": "ZnCr2TiO6", "space_group": "R3", "property": "piezoelectric response", "method": {"name": "r²SCAN+U (U = 1 eV on Cr and 1.4 eV on Ti), from the Berry phases and stresses of strained cells, the Born charges and the vibrations at Γ, at 0 K, with those charges from Berry phases, and with the electronic permittivity in HSE06, in its magnetic order", "program": "dft", "known_error": "In our tests of r²SCAN on three crystals like wurtzite, d₃₃ was 2 to 20% from the measured one, and a soft crystal's coefficients, or those whose electrons' and atoms' parts largely cancel, can be much further off; none of those tests was on a magnet."}, "notes": ["Perturbation theory here doesn't take r²SCAN with spin, so the electronic permittivity, on which k² and g rest in part, is HSE06's. In our tests HSE06's electronic permittivity was 5% below the measured one in MnO, and 7 to 25% below PBEsol+U's in four oxides.", "The coefficients are the independent ones of one domain, in Voigt's notation, with x along a and y in the plane of a and b. e is for a held strain, and d for a free crystal. Both change sign in the inverted crystal.", "The remaining notes are on the crystal's structure and ground state.", "In our tests on oxides, the gap in r²SCAN with a U missed measured ones by 0.5 eV on average, and was about as often too wide as too narrow.", "r²SCAN+U can choose the wrong magnetic order, or give one to a crystal that really has none."], "values": {"largest_longitudinal_e_C_per_m2": 1.36, "largest_longitudinal_d_pC_per_N": 6.3, "largest_shear_d_pC_per_N": 11.5, "size_of_hydrostatic_d_pC_per_N": 2.9, "largest_longitudinal_g_mV_m_per_N": 44.3, "largest_thickness_coupling_k2_percent": 3.9, "largest_shear_thickness_coupling_k2_percent": 8.4, "largest_clamped_film_e31f_C_per_m2": 1.05, "largest_harvesting_figure_GPa": 8.0, "e_C_per_m2": {"e11": -0.26, "e14": 0.14, "e15": -0.87, "e22": -0.43, "e31": -0.93, "e33": -0.2}, "d_pC_per_N": {"d11": -1.6, "d14": 1.4, "d15": -9.9, "d22": -2.4, "d31": -2.1, "d33": 1.3}, "elastic_constants_GPa": {"C11": 361, "C12": 168, "C13": 142, "C33": 303, "C44": 91.3, "C14": 4.0, "C15": -4.5}}, "structure": {"cell": {"a": 5.045, "c": 13.645}, "sites": [["Zn", "3a", 0, 0, 0], ["Cr", "3a", 0, 0, 0.2161], ["Cr", "3a", 0, 0, 0.7173], ["Ti", "3a", 0, 0, 0.5135], ["O", "9b", -0.0013, 0.3151, 0.1249], ["O", "9b", 0.0484, 0.6854, 0.2863]], "relaxed_in": "r²SCAN+U (U = 1 eV on Cr and 1.4 eV on Ti)", "starting_structure": "a calculated one from the Alexandria database"}, "ground_state": {"method": "r²SCAN+U", "program": "dft", "energy_above_hull_meV_per_atom": 70, "magnetic_order": "ferromagnetic"}, "notes_on_the_results": {"notes": ["The longitudinal e is largest in size along (x, y, z) = (−0.16, 0.84, 0.52), at −1.36 C/m². Of that, −0.01 comes from the electrons with the atoms held, and −1.35 from the atoms' shifts.", "A plate's most nearly longitudinal thickness vibration has a coupling k² of up to 3.9%, with the plate's normal along (x, y, z) = (−0.16, 0.83, 0.53). Along it, the static permittivity with the cell held is 15.2, and the stiffness against stretching is 335 GPa. A shear thickness vibration's k² is up to 8.4%, with the normal along (x, y, z) = (0.33, 0.94, −0.02). Its motion is along (x, y, z) = (−0.57, 0.21, 0.79), with an e of 1.00 C/m² in size and a stiffness at zero field of 87.7 GPa. The static permittivity along that normal is 14.0.", "In a film that its substrate holds in the plane, the transverse coefficient e₃₁,f, which is the charge on its faces for a stretch in the plane, is up to 1.05 C/m² in size, with the film's normal along (x, y, z) = (0.08, 0.88, 0.47). With that normal, e₃₁,f is +1.05 C/m² for a stretch along (x, y, z) = (−0.44, −0.39, 0.81), against +0.36 for one across that. Of the +1.05, −0.01 comes from the electrons with the atoms held, and +1.06 from the atoms' shifts, to which the vibration at 474 cm⁻¹ (81% O and 11% Cr, by kinetic energy) gives +0.53. The harvesting figure e₃₁,f²/ε is up to 8.0 GPa, with the normal along (x, y, z) = (0.06, 0.89, 0.46), where the film's relative permittivity is 15.5.", "In size, the largest longitudinal d is 6.3 pC/N, along (x, y, z) = (−0.18, 0.87, 0.46). The largest voltage coefficient g of a plate with electrodes on its faces, which is d over the free crystal's permittivity, both along its normal, is 44.3 mV m/N, along (x, y, z) = (−0.18, 0.88, 0.43). The largest shear coefficient of any cut is 11.5 pC/N in size, with the field along (x, y, z) = (0.32, 0.95, 0.00), and the shear in a plane that contains the field. The hydrostatic coefficient, which is the polarisation that an equal pressure on all sides gives, is 2.9 pC/N in size. For a field along the polar axis, in whichever sense gives the larger result, the least of the three principal strain coefficients is −1.3 pC/N.", "For comparison, the crystal was relaxed again and calculated wholly in PBEsol, with a U of 2.8 eV on Cr. Its volume there is 0.8% smaller. Its gap on the k-mesh is then 2.17 eV. That gives a largest longitudinal e of 1.42 C/m² and d of 6.9 pC/N. That relaxation, and any run in PBEsol with phonons or Berry phases, count in this record's times, but not in its values."]}, "run_times": {"this_property": ["r²SCAN+U finite-difference Γ-point phonons with their ground state (10 atoms, 162 k-points, spin-polarised): 2.4 min on 16 vCPUs (Intel Xeon).", "r²SCAN+U single point with Berry-phase polarisation, 6 runs (10 atoms, spin-polarised): from 17 s to 39 s (both of those: 5×5×5 k-mesh) on 4 vCPUs (Intel Xeon), summing to 2.9 min.", "r²SCAN+U single point with Berry-phase polarisation, 20 runs (10 atoms, 6×6×6 k-mesh, spin-polarised): 10 to 25 s each on 16 vCPUs (Intel Xeon), summing to 5.8 min.", "HSE06 single point (10 atoms, 50 k-points, spin-polarised): 19 s on 16 vCPUs (Intel Xeon).", "HSE06 DFPT permittivity and Born charges with their ground state (10 atoms, 50 k-points, further k-points of its own for the field's response, spin-polarised): 1.8 min on 16 vCPUs (Intel Xeon).", "PBEsol+U single point, 2 runs (10 atoms, spin-polarised): 8 s (98 k-points) and 26 s (432 k-points) on 4 vCPUs (Intel Xeon).", "PBEsol+U relaxation (10 atoms, 98 k-points, spin-polarised, 6 steps): 15 s on 4 vCPUs (Intel Xeon).", "PBEsol+U single point with band energies (10 atoms, 432 k-points, bands at 93 k-points, spin-polarised): 13 s on 16 vCPUs (Intel Xeon).", "PBEsol+U single point with band energies, 2 runs (10 atoms, 432 k-points, spin-polarised): 26 s (bands at 15 k-points) and 32 s (bands at 24 k-points) on 4 vCPUs (Intel Xeon).", "PBEsol+U DFPT Γ-point phonons, permittivity and Born charges with their ground state (10 atoms, 162 k-points, further k-points of its own for the field's response, spin-polarised): 49 s on 16 vCPUs (Intel Xeon).", "PBEsol+U single point with Berry-phase polarisation, 5 runs (10 atoms, 5×5×5 k-mesh, spin-polarised): 10 to 26 s each on 4 vCPUs (Intel Xeon), summing to 1.8 min.", "Together these used 3.5 vCPU-hours."]}}